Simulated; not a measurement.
{"formula": "YNiSi3", "space_group": "I4mm", "property": "relaxed structure and formation energy", "method": {"name": "r²SCAN", "program": "dft", "known_error": "On alloys and other crystals with few anions or none in our tests, it missed measured formation enthalpies by 0.05 eV per atom and volumes by 1.5% on average. Its competing phases and elements may have used any of our builds. Put on one zero, their energies agreed within 0.13 meV per atom in nine of ten, but about one magnetic run in fifty ended in another state."}, "notes": ["A learned potential took the relaxation's first steps, and DFT finished it. No distortion of lower symmetry was looked for, except any that an order of spins or orbitals brings, so the crystal may be unstable against one.", "The hull is built from a list of measured and predicted phases of these elements, in the same method. Most of those were relaxed by a learned potential and then loosely by DFT, which in a few left the potential's cell as it was.", "In our tests the cohesive energies of 22 transition metals missed by 0.4 eV per atom on average, and a compound carries its elements' errors in proportion.", "The states at the Fermi level are averaged over about 0.1 eV.", "A label such as Si1 counts that element's sites, in the structure's order.", "The formation energy is relative to hcp Y (ferromagnetic in r²SCAN, unlike the real metal; the moments lower that metal by about 40 meV per Y atom), ferromagnetic fcc Ni and diamond Si."], "structure": {"cell": {"a": 4.105, "c": 9.313}, "sites": [["Y", "2a", 0, 0, 0], ["Ni", "2a", 0, 0, 0.3499], ["Si", "2a", 0, 0, 0.5904], ["Si", "4b", 0, 0.5, 0.2429]], "relaxed_in": "r²SCAN", "before_relaxation": {"source": "a calculated one from the Open Quantum Materials Database", "space_group": "I4mm", "cell": {"a": 4.121, "c": 9.342}, "sites": [["Y", "2a", 0, 0, 0], ["Ni", "2a", 0, 0, 0.3504], ["Si", "2a", 0, 0, 0.5906], ["Si", "4b", 0, 0.5, 0.2429]]}}, "values": {"formation_energy_eV_per_atom": -0.612, "energy_above_hull_meV_per_atom": 98, "cohesive_energy_eV_per_atom": 5.17, "band_gap_eV": 0.0, "states_at_fermi_level_per_eV_per_atom": 0.25, "unenhanced_sommerfeld_coefficient_mJ_per_K2_per_mol_of_atoms": 0.58, "density_g_per_cm3": 4.91, "volume_Å3_per_atom": 15.69, "magnetic_order": "none", "dimensions_of_bonding": 3, "is_polar": true, "nearest_neighbours_Å": {"Ni–Si": 2.24, "Y–Si": 3.02}, "neighbours": {"Y": "12 Si (4 at 3.02, 4 at 3.05 and 4 at 3.15 Å) and 5 Ni (4 at 3.22 and 1 at 3.26 Å)", "Ni": "5 Si (1 at 2.24 and 4 at 2.28 Å) and 5 Y (4 at 3.22 and 1 at 3.26 Å)", "Si1": "1 Ni at 2.24 Å, 4 Si at 2.50 Å and 4 Y at 3.02 Å", "Si2": "2 Ni at 2.28 Å, 2 Si at 2.50 Å and 4 Y (2 at 3.05 and 2 at 3.15 Å) [4 more Si at 2.90 Å]"}, "lowest_mixture_of_other_formulas": [{"formula": "YNiSi2", "space_group": "Cmcm", "share_of_atoms": 0.8, "formation_energy_eV_per_atom": -0.872, "structure_is_from": "the Materials Project"}, {"formula": "Si", "share_of_atoms": 0.2}], "energy_above_that_mixture_meV_per_atom": 86}, "measured": ["Measured on YSi3Ni (Cmmm): band gap 0 eV (a metal, no gap).", "Measured on YSi3Ni (Amm2): volume 16.59 Å³/atom (diffraction)."], "notes_on_the_results": {"notes": ["The crystal lies 98 meV per atom above another structure of this formula, one from the Materials Project in space group Cmmm. That structure has a formation energy of −0.710 eV per atom and 16.2 Å³ per atom, and is listed with 10 atoms in its primitive cell. On its own mesh of k-points, that structure's gap is zero in r²SCAN. The Materials Project or the COD lists a sample in that space group.", "No lower state came from starting with parallel spins."]}, "run_times": {"relaxation_and_ground_state": ["The learned potential PET-OMat, first guess at the structure, which DFT may not use (5 atoms): 11 s on 4 vCPUs (Intel Xeon).", "r²SCAN single point, 5 runs (5 atoms): from 7 s (400 k-points, light settings) to 16 s (400 k-points, spin-polarised, light settings) on 4 vCPUs (Intel Xeon), summing to 54 s.", "r²SCAN relaxation (5 atoms, 512 k-points, 5 steps): 14 s on 4 vCPUs (Intel Xeon).", "r²SCAN single point with band energies (5 atoms, 600 k-points, bands at 284 k-points): 20 s on 4 vCPUs (Intel Xeon).", "Together these used 6.6 vCPU-minutes."]}}